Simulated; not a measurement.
{"formula": "Sr2Zn7", "space_group": "R-3m", "property": "Bader charges", "method": {"name": "r²SCAN, with Bader's analysis of the density", "program": "our DFT code", "known_error": "In our tests on over 100 crystals, our DFT code's and VASP's mean charges of an element differed by 0.01 e in the median, and by about 0.3 e at most, in perchlorates, where our DFT code's match a calculation with all the electrons."}, "notes": ["Sites are numbered by element in the order of the structure's list, and are given only where an element's atoms differ by 0.05 e or more.", "A Bader charge is not an oxidation state: in a salt it's usually smaller, and in an alloy it also counts how the atoms share the space.", "Our own script averages the atoms' charges, and gives any maximum of the density on a bond between two like atoms of a non-metal or metalloid to those atoms.", "Electrons between the atoms, as in an electride, count as an atom's unless the density has a maximum there."], "values": {"mean_charges_e": {"Sr": 1.28, "Zn": -0.37}, "charges_of_unlike_sites_e": {"Sr1": 1.24, "Sr2": 1.32, "Zn1": -0.56, "Zn2": -0.24, "Zn3": -0.22, "Zn4": -0.31, "Zn5": -0.45}, "mean_basin_volumes_Å3": {"Sr": 19.2, "Zn": 19.6}}, "structure": {"cell": {"a": 5.601, "c": 38.829}, "sites": [["Sr", "6c", 0, 0, 0.3489], ["Sr", "6c", 0, 0, 0.4474], ["Zn", "3a", 0, 0, 0], ["Zn", "6c", 0, 0, 0.1133], ["Zn", "6c", 0, 0, 0.2197], ["Zn", "9d", 0.5, 0, 0.5], ["Zn", "18h", 0.1669, 0.8331, 0.726]], "relaxed_in": "r²SCAN", "starting_structure": "a calculated one from the Alexandria database"}, "ground_state": {"method": "r²SCAN", "program": "our DFT code", "energy_above_hull_meV_per_atom": 46, "magnetic_order": "none"}, "run_times": {"this_property": ["Our DFT code, r²SCAN single point with Bader charges (18 atoms, 338 k-points): 22 s on 16 vCPUs (AMD EPYC)."]}}